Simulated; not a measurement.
{"formula": "TeO2", "space_group": "P4_12_12", "property": "pair of antisites", "of": {"defect": "O and Te on each other's sites", "charge": 0}, "method": {"name": "r²SCAN supercell, relaxed in a fixed cell", "program": "dft", "known_error": "It wasn't checked against measurement; in seven tests a larger cell changed it by up to 0.34 eV, and may change it by more where the two atoms aren't neighbours or leave their sites."}, "notes": ["Two nearby atoms of unlike elements, from among O and Te, were exchanged in a supercell of 72 atoms that repeats every 10.3 Å, and all atoms were relaxed in the fixed cell.", "Only the neutral defect was calculated, though in a crystal with a gap a charged one may cost less.", "The values leave out spin–orbit coupling.", "The remaining notes are on the crystal's structure and ground state.", "The gap in r²SCAN is typically 20 to 30% too narrow, by our tests."], "structure": {"cell": {"a": 4.845, "c": 7.704}, "sites": [["Te", "4a", 0.0299, 0.0299, 0], ["O", "8b", 0.1389, 0.262, 0.184]], "relaxed_in": "r²SCAN", "starting_structure": "a calculated one from the Materials Project"}, "values": {"energy_to_exchange_two_nearby_atoms_eV": 6.19}, "ground_state": {"method": "r²SCAN", "program": "dft", "energy_above_hull_meV_per_atom": 0, "magnetic_order": "none"}, "notes_on_the_results": {"notes": ["The cheapest pair that stays exchanged is O–Te (2.13 Å), whose exchange takes 6.19 eV.", "The mean distance to the atoms that were nearest to each site goes from 1.88 to 2.86 Å with Te on O's site (1 Te) and from 1.88 to 2.10 Å with O on Te's site (2 O, which end at 1.45 to 2.75 Å). The distances that shorten by 0.4 Å or more, to under 3.6 Å, are 1 O–Te from 2.80 to 1.87 Å, 1 O–O from 1.88 to 1.45 Å, 1 O–Te from 2.93 to 2.30 Å, 1 Te–Te from 4.01 to 3.30 Å, 1 O–Te from 3.64 to 2.98 Å, 1 O–Te from 3.53 to 3.08 Å and 9 more, which may include new bonds. Besides, 3 O and 1 Te move by 0.6 to 0.9 Å.", "The crystal's gap in r²SCAN is 3.43 eV, and the swap leaves 2.0 electrons in it, about 0.4 eV above the valence band, and 2.0 empty states in it, about 2.5 eV above the valence band. Further empty levels lie down to about 0.2 eV under the conduction band, and further filled levels lie up to about 0.2 eV above the valence band.", "A learned potential (PET-OMat) gave DFT its first guesses. It also pushed the atoms around this pair to look for other minima, and the lowest that it reached in that way led DFT to the form that counts. Also relaxed: O–Te (2.13 Å) from its first guess, 0.12 eV higher; O–Te (2.93 Å), 2.69 eV higher. O–Te (1.88 Å), another O–Te (2.13 Å) and another O–Te (1.88 Å) don't count, since on relaxing one of the two atoms goes back to its own site.", "The remaining notes are on the crystal's structure and ground state.", "The crystal's relaxation began in space group P2_12_12_1 with 12 atoms in the primitive cell, and ended within 0.03 Å of the higher symmetry of space group P4_12_12."]}, "run_times": {"this_property": ["The learned potential PET-OMat, relaxations of a supercell with an antisite pair, 2 runs (72 atoms): 61 s (1 defect position) and 2.0 min (4 defect positions) on 16 vCPUs (AMD EPYC).", "r²SCAN relaxation in a fixed cell, 8 runs (72 atoms, 9 k-points): from 50 s (6 steps) to 3.1 min (25 steps) on 16 vCPUs (AMD EPYC), summing to 14 min.", "r²SCAN single point, 15 runs (72 atoms): from 42 s (9 k-points, spin-polarised) to 92 s (18 k-points) on 16 vCPUs (AMD EPYC), summing to 14 min.", "r²SCAN single point, 2 runs (12 atoms): 6 s (54 k-points) and 14 s (108 k-points) on 4 vCPUs (AMD EPYC).", "Together these used 8.2 vCPU-hours.", "Its runs, timed or not, include those on the perfect crystal."]}}